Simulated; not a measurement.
{"formula": "AgZn2AlSe4", "space_group": "I-42m", "property": "self-trapping of a carrier as a small polaron", "of": {"carrier": "electron"}, "method": {"name": "r²SCAN supercell at one k-point, searched from several distortions in PBEsol, with the carrier's self-interaction avoided by taking its energy from an orbital of the distorted, neutral cell and its forces from a run with a twentieth of it", "program": "VASP 6.6.1, with our DFT code for the permittivities", "known_error": "In 34 cases in oxides and halides, of which only three were free holes, it agreed with measurement on whether a carrier traps itself."}, "notes": ["A starting distortion around a single atom was calculated for Zn, and for no other element.", "The remaining notes are on the crystal's structure and ground state.", "r²SCAN puts Cu's and Ag's filled d levels too high, so such a compound's gap is typically 0.6 to 1.1 eV too narrow, and can close."], "values": {"trapping_energy_eV": 0.0}, "structure": {"cell": {"a": 5.813, "c": 11.202}, "sites": [["Ag", "2a", 0, 0, 0], ["Zn", "4d", 0, 0.5, 0.25], ["Al", "2b", 0, 0, 0.5], ["Se", "8i", 0.2328, 0.2328, 0.3714]], "relaxed_in": "r²SCAN", "starting_structure": "a calculated one, made by putting other elements into a structure from the Materials Project or the Crystallography Open Database and relaxing it with the learned potential PET-OMat"}, "ground_state": {"method": "r²SCAN", "program": "our DFT code", "energy_above_hull_meV_per_atom": 10, "magnetic_order": "none"}, "notes_on_the_results": {"notes": ["The supercell has 48 atoms, and its images lie 10.8 Å apart. In that cell, at one mean-value k-point, away from Γ, VASP relaxed two starting distortions with PBEsol, in which none bound the electron, and then the likeliest of them with r²SCAN. In r²SCAN, at that k-point, the undistorted cell's lowest empty orbital is 52% on Se, 36% on Zn, 7% on Al and 5% on Ag, counting only what lies within spheres about the atoms, which would miss much of it if it is s-like.", "No self-trapped electron was found. From the likeliest starting structure it spread too far to count as localised in both functionals, even when the forces that it exerts on the atoms were artificially increased. So the trapping energy is given as 0. A large polaron, wider than the cell, isn't ruled out."]}, "run_times": {"this_property": ["Our DFT code, r²SCAN single point (8 atoms, 75 k-points): 8 s on 4 vCPUs (Intel Xeon Platinum 8488C).", "Our DFT code, r²SCAN DFPT Γ-point phonons, permittivity and Born charges with their ground state (8 atoms, 75 k-points, 7×7×7 k-mesh for the density and further k-points of its own for the field's response): 45 s on 16 vCPUs (AMD EPYC).", "pydefect, finite-size charge corrections: 2 s on 4 vCPUs (AMD EPYC)."]}}